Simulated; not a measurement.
{"formula": "Sr2PdAmO6", "space_group": "P2_1/c", "property": "orbital make-up of the electronic states", "method": {"name": "r²SCAN, with Löwdin's projections of the states", "program": "our DFT code", "known_error": "In our tests on 61 crystals, our DFT code and VASP agreed within 0.05 eV on a centre and 1 point on a share nine times in ten, but another choice of orbitals often changes a share by 10 to 60% of itself, and typically moves a centre by 0.1 eV, or by 0.3 for an early metal's d and 0.7 for a metal's p."}, "notes": ["Our DFT code projects the states on free atoms' orbitals, made orthogonal by Löwdin's method, and our own script averages over energy, so counts and shares are approximate.", "A shell's centre is the mean energy of the middle 80% of its filled states, over all its element's atoms, and its marks are the means around their 10% and 90% points. Its count includes its share of the bonds, so a formally empty shell has one too.", "What a shell has below the lowest energy that is counted, as in the 2s bands of N, O and F, is left out, so its count can be short.", "Energies are from the Fermi level, and states are counted down to −12 eV. A shell may have gaps between its marks, so its centre is a mean and needn't be a level. Weight in a distant band can pull a mark far out, and the centre too.", "In reality the 5f states of Am are much changed by spin–orbit coupling and by correlation, which are left out, so their figures are only a rough guide.", "Densities of states are of both spins, and are converged to about 5%, except beside narrow peaks and in dips. Those at the Fermi level are averaged over about 0.1 eV, so beside a steep edge they take in its tail.", "The rest of the states lies in shells that aren't named, such as most elements' outer s, or in no orbital, as between the atoms. Most metals' empty p shells aren't projected on, so their neighbours' counts and shares take in part of that weight.", "The empty d shell of Sr is projected on for the shares, and not for the counts.", "The d shells of Sr and Am are wide enough to take in part of the neighbours' states, so their weight in the filled states and at the Fermi level can be too high.", "The remaining notes are on the crystal's structure and ground state.", "Nearly all the compounds of Am from which the hull is built are copies of like elements' compounds, so a missing competing phase is likelier than usual.", "A partly filled 5f shell has several states in r²SCAN, and a calculation can end in one that is up to 0.1 eV per atom above the lowest, with another gap and another ranking of the magnetic orders. In our tests against measurement, r²SCAN bound trivalent americium too weakly, by about 0.8 eV for each Am atom, and tetravalent by 0.4. So it can make americium divalent where it really isn't.", "The ground state's moments on americium are the spins alone, without the orbital moments that spin–orbit coupling brings. In trivalent americium, the usual kind, the orbital moment cancels the spin, so americium may really have no moment.", "r²SCAN puts the filled 5f levels of americium too high and the empty ones too low, which can close a gap, and then makes its magnetic order unreliable.", "Without a U, r²SCAN can turn an insulating oxide or halide with moments into a metal.", "r²SCAN can give a metal moments that are too large, or that the real one lacks, and can choose the wrong order."], "caution": "Some of these results are doubtful; see the notes after them.", "values": {"filled_shells": {"Pd 4d": {"electrons_per_atom": 7.9, "centre_eV": -4.52, "lower_mark_eV": -6.4, "upper_mark_eV": -1.6}, "Am 6d": {"electrons_per_atom": 1.5, "centre_eV": -4.13, "lower_mark_eV": -6.1, "upper_mark_eV": -2.6}, "Am 5f": {"electrons_per_atom": 5.9, "centre_eV": -1.8, "lower_mark_eV": -3.8, "upper_mark_eV": -0.7}, "O 2p": {"electrons_per_atom": 4.9, "centre_eV": -3.46, "lower_mark_eV": -5.8, "upper_mark_eV": -1.7}}, "states_at_the_fermi_level_per_eV_per_atom": 0.037, "mean_states_per_eV_per_atom_in_ranges_from_the_fermi_level": {"−1.5 to 0 eV": 0.39, "−0.3 to 0 eV": 0.032, "0 to 0.3 eV": 0.28, "0 to 1.5 eV": 0.31}, "shares_at_the_fermi_level_percent": {"Am 5f": 55, "O 2p": 23, "Pd 4d": 15, "Am 6d": 1, "Sr 4d": 1, "the rest": 5}, "states_at_the_fermi_level_per_eV_per_atom_of_its_element": {"Sr 4d": 0.001, "Pd 4d": 0.055, "Am 6d": 0.002, "Am 5f": 0.2, "O 2p": 0.014}}, "structure": {"cell": {"a": 5.8, "b": 5.85, "c": 9.92, "beta": 124.96}, "sites": [["Sr", "4e", 0.2387, 0.0362, 0.7479], ["Pd", "2a", 0, 0, 0], ["Am", "2d", 0.5, 0, 0.5], ["O", "4e", 0.1642, 0.2225, 0.4604], ["O", "4e", 0.234, 0.707, 0.4604], ["O", "4e", 0.3177, 0.0192, 0.2407]], "relaxed_in": "r²SCAN", "starting_structure": "a guess, made by putting other elements into another crystal's structure, with its cell estimated from like compounds, by learned potentials and a fit to DFT's volumes"}, "ground_state": {"method": "r²SCAN", "program": "our DFT code", "energy_above_hull_meV_per_atom": 12, "magnetic_order": "ferromagnetic"}, "notes_on_the_results": {"notes": ["Averaged over about 0.1 eV, the curve that gives the ranges' means has 0.116 at its own Fermi level, so the figures at the Fermi level depend much on how the states are smeared and sampled.", "Within 1.5 eV of the Fermi level the density of states, per eV and atom and averaged over about 0.1 eV, is highest (0.83) at −1.35 eV. Within 1.5 eV of the Fermi level it is lowest (0.030) at −0.10 eV."]}, "run_times": {"this_property": ["Our DFT code, r²SCAN single point with density of states, 2 runs (20 atoms, 180 k-points, 1,056-point k-mesh for the density of states, spin-polarised): 5.2 to 5.3 min each on 16 vCPUs (Intel Xeon).", "Of these, the runs added for the analysis of the shells (methods run: r²SCAN) used 85 vCPU-minutes.", "Of these, the runs added for the analysis of the Fermi level (methods run: r²SCAN) used 84 vCPU-minutes.", "A calculation may also rest on runs that weren't added for it."]}}